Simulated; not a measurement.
{"formula": "Sc2Fe3Al9", "space_group": "C2/c", "property": "altermagnetism and spin splitting", "method": {"name": "r²SCAN", "program": "dft", "known_error": "Its classing of a given order agreed with a second analysis for all 137 antiferromagnets in our tests, so it is as sure as the calculated order and structure."}, "notes": ["The remaining notes are on the crystal's structure and ground state.", "r²SCAN puts the magnetic metals Cr, Fe and Co too low in energy beside many of their compounds, so one that has been made can seem unstable, most of all where that element is among its competing phases.", "r²SCAN can give a metal moments that are too large, or that the real one lacks, and can choose the wrong order."], "structure": {"cell": {"a": 12.837, "b": 7.259, "c": 10.109, "beta": 115.03}, "sites": [["Sc", "8f", 0.172, 0.0774, 0.2486], ["Fe", "4c", 0.25, 0.25, 0], ["Fe", "8f", 0.0867, 0.2403, 0.5042], ["Al", "4e", 0, 0.3448, 0.25], ["Al", "8f", 0.0586, 0.0806, 0.9253], ["Al", "8f", 0.0991, 0.4136, 0.0505], ["Al", "8f", 0.1101, 0.3122, 0.749], ["Al", "8f", 0.225, 0.4121, 0.4296]], "relaxed_in": "r²SCAN", "starting_structure": "a calculated one from the Alexandria database"}, "values": {"is_altermagnet": false, "largest_spin_moment_within_a_sphere_μB": 1.87, "best_other_order_less_best_altermagnet_meV_per_magnetic_atom": -36}, "ground_state": {"method": "r²SCAN", "program": "dft", "energy_above_hull_meV_per_atom": 59, "magnetic_order": "antiferromagnetic"}, "notes_on_the_results": {"notes": ["In the calculated order, spins are opposed in all of the Fe2–Fe2 pairs at 4.12 Å and in all of the Fe1–Fe2 pairs at 4.14 Å. An element's sites are numbered as they come in the structure. The real crystal's pattern can be another.", "It isn't an altermagnet, since a translation takes one spin's atoms to the other's, which makes the two spins' bands the same at every k-point. Of the orders that were searched, the best altermagnet lies 36 meV per Fe higher. That compares the best order of each sort on the structure and k-points of the search's rougher runs, and so leaves out what each gains by relaxing.", "The remaining notes are on the crystal's structure and ground state.", "Against the structure on which the magnetic orders were first compared, the lowest one's relaxation shifts atoms by up to 0.05 Å."]}}